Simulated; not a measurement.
{"formula": "Mg(IO3)2", "space_group": "P2_1", "property": "Seebeck coefficient against doping and temperature", "of": {"carriers": "holes"}, "method": {"name": "Boltzmann equation at a constant relaxation time, on r²SCAN's bands with spin–orbit coupling", "program": "The DFT code and BoltzTraP2 26.3.1", "known_error": "In our only tests with gaps over 1 eV in r²SCAN, on three oxides and TiCoSb, whose gaps reach 2.2 eV, it fell short of all 14 measured coefficients, typically by a third. Our checks add no k-points between the lines that a note describes, so a value can occasionally be off by several times what they show, above all where many bands cross near an edge, as in a supercell."}, "notes": ["Each mass is that of one parabolic band with as many holes and the same conductivity or Seebeck coefficient.", "The values without an axis are for grains of all orientations side by side. In so low a symmetry the axes are the conductivity's principal ones, which are found anew at each doping and temperature.", "While one sign of carrier conducts, the coefficient depends on how the relaxation time changes with energy, and not on its length. The second set of values has scattering in proportion to the density of states, which in doped crystals missed measurements by more, nearly always falling short, and sometimes had the wrong sign.", "Doping only moves the Fermi level in the static crystal's bands, which is crude at 10²¹ per cm³. Phonon drag and polarons are left out, and whether the crystal can be so doped or so heated isn't calculated.", "The remaining notes are on the crystal's structure and ground state.", "The gap in r²SCAN is typically 20 to 30% too narrow, by our tests."], "caution": "Some of these results are doubtful; see the notes after them.", "values": {"net_doping_per_cm3": [1e+18, 1e+19, 1e+20, 1e+21], "seebeck_coefficient_microvolt_per_K": {"300 K": [729, 531, 334, 155], "600 K": [822, 623, 425, 232], "900 K": [860, 662, 464, 267]}, "seebeck_coefficient_with_scattering_by_density_of_states_microvolt_per_K": {"300 K": [659, 461, 265, 86], "600 K": [771, 572, 375, 188], "900 K": [836, 637, 440, 248]}, "seebeck_coefficient_by_axis_microvolt_per_K": {"best conducting": {"300 K": [708, 510, 314, 172], "600 K": [837, 639, 441, 247], "900 K": [876, 678, 480, 282]}, "second": {"300 K": [746, 548, 352, 138], "600 K": [812, 614, 417, 226], "900 K": [855, 657, 458, 262]}, "third": {"300 K": [739, 541, 343, 153], "600 K": [807, 609, 410, 212], "900 K": [836, 637, 439, 240]}}, "conductivity_over_relaxation_time_1e18_per_ohm_m_s": {"300 K": [0.0049, 0.049, 0.48, 3.9], "600 K": [0.003, 0.03, 0.3, 2.7], "900 K": [0.0023, 0.023, 0.23, 2.2]}, "conductivity_over_relaxation_time_by_axis_1e18_per_ohm_m_s": {"best conducting": {"300 K": [0.0059, 0.059, 0.57, 4.6], "600 K": [0.0037, 0.037, 0.37, 3.5], "900 K": [0.0031, 0.031, 0.31, 3.0]}, "second": {"300 K": [0.0053, 0.053, 0.53, 4.4], "600 K": [0.0032, 0.032, 0.31, 2.9], "900 K": [0.0024, 0.024, 0.24, 2.3]}, "third": {"300 K": [0.0034, 0.034, 0.34, 2.8], "600 K": [0.0021, 0.021, 0.21, 1.8], "900 K": [0.0015, 0.015, 0.15, 1.4]}}, "fermi_level_below_the_valence_band_top_eV": {"300 K": [-0.16, -0.1, -0.04, 0.03], "600 K": [-0.39, -0.27, -0.15, -0.02], "900 K": [-0.63, -0.45, -0.27, -0.09]}, "conductivity_mass_in_electron_masses": {"300 K": [5.7, 5.8, 5.9, 7.2], "600 K": [9.4, 9.4, 9.5, 10], "900 K": [12, 12, 12, 13]}, "seebeck_mass_in_electron_masses": {"300 K": [6.2, 6.2, 6.2, 6.4], "600 K": [6.3, 6.3, 6.3, 6.3], "900 K": [5.7, 5.7, 5.7, 5.6]}, "highest_power_factor_over_relaxation_time_1e10_W_per_m_K2_s": {"300 K": 9.5, "600 K": 15, "900 K": 16}, "doping_at_that_power_factor_per_cm3": {"300 K": 8e+20, "600 K": 1e+21, "900 K": 1e+21}, "seebeck_coefficient_at_that_power_factor_microvolt_per_K": {"300 K": 168, "600 K": 232, "900 K": 267}, "gap_of_these_bands_eV": 3.97}, "structure": {"cell": {"a": 5.506, "b": 5.161, "c": 9.457, "beta": 90.33}, "sites": [["Mg", "2a", 0.2325, 0, 0.2455], ["I", "2a", 0.2622, 0.5734, 0.5669], ["I", "2a", 0.2697, 0.0924, 0.8994], ["O", "2a", 0.0127, 0.2331, 0.3731], ["O", "2a", 0.089, 0.2875, 0.7786], ["O", "2a", 0.1567, 0.2143, 0.0662], ["O", "2a", 0.3322, 0.7843, 0.4195], ["O", "2a", 0.4494, 0.7764, 0.1073], ["O", "2a", 0.4712, 0.7216, 0.6925]], "relaxed_in": "r²SCAN", "starting_structure": "a calculated one from the Materials Project"}, "ground_state": {"method": "r²SCAN", "program": "dft", "energy_above_hull_meV_per_atom": 0, "magnetic_order": "none"}, "notes_on_the_results": {"notes": ["The holes are so heavy that they may hop rather than move in bands, which the calculation assumes.", "The bands have a gap of 3.97 eV, against a gap of 4.04 eV without spin–orbit coupling.", "Within 0.3 eV of their top, the valence bands have maxima at a point near k = (0.24, 0, 0.42) (2 valleys), at the zone-boundary point k = (0, 0.5, 0.5) (one valley, in one spin–orbit branch, 0.11 eV lower), at the zone-boundary point k = (0, 0, 0.5) (one valley, in one spin–orbit branch, 0.11 eV lower), at a point near k = (0.24, 0.1, −0.08) (2 valleys, in one spin–orbit branch, 0.11 eV lower) and further off at other points. Here k is in the reciprocal axes of the conventional cell. Valleys with a barrier of under 15 meV between them count as one. Where the coupling parts the spins, a valley that is named for a point may lie beside it. Where two bands cross, the interpolation can make the crossing look like a valley.", "The sums count the calculated bands' states within 1.2 eV of the band edges, with BoltzTraP2's limit on the Fermi function's argument (fd._FD_XMAX) set to 60. For the second set, our script finds the mean squared velocity at each energy in bins of 0.005 meV, on up to eight randomly shifted k-meshes.", "BoltzTraP2 interpolated the bands from 665 k-points that symmetry leaves distinct, and misses further points near the edges by about 1 meV. The crystal's lattice planes lie up to 9.5 Å apart, so each k-point near a band edge was put on a line of 12 across the zone, at right angles to those planes. As a check, the sums were repeated with lines of half as many, and with a Fourier series that is smoother from one line to the next, each time with other random shifts. That changes the given tables of Seebeck coefficients and conductivities by 3% or less, with a coefficient's size taken as at least 86 μV/K and at most 500.", "The highest power factor is sought among the dopings of 10¹⁷ to 10²¹ per cm³ that give the coefficient the carriers' own sign, and leave the Fermi level within 0.5 eV of the gap. At 600 and 900 K it is still rising at one of those limits.", "The remaining notes are on the crystal's structure and ground state.", "Only estimates put some other structures of this formula higher, so one may still be lower. They rest on stored DFT results in the DFT code's r²SCAN+rVV10, shifted by a fit to the scale of the DFT code's r²SCAN. Only the shift depends on structures that a learned potential relaxed."]}, "run_times": {"this_property": ["r²SCAN+SOC single point with band energies, 3 runs (18 atoms, 36 k-points): from 28 s (bands at 35 k-points) to 1.9 min (bands at 228 k-points) on 16 vCPUs (AMD EPYC), summing to 2.9 min.", "r²SCAN+SOC single point with band energies, 2 runs (18 atoms, 36 k-points, bands at 200 k-points): 1.9 to 2.0 min each on 16 vCPUs (Intel Xeon).", "BoltzTraP2, band interpolation and Boltzmann transport, 3 runs (18 atoms, 32 bands): from 31 s (365 irreducible k-points) to 43 s (665 irreducible k-points) on 4 vCPUs (AMD EPYC), summing to 1.8 min.", "BoltzTraP2, band interpolation and search for valleys (18 atoms, 32 bands, 271 irreducible k-points): 3 s on 4 vCPUs (AMD EPYC).", "Together these used 1.9 vCPU-hours."]}}